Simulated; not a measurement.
{"material": "amorphous Ba₀.₇Al₀.₃O₁.₁₅ on GaN", "family": "amorphous insulators on GaN and silicon carbide", "design": {"channel": "GaN", "host": "Ba", "guest": "Al", "share": 0.3, "nitrogen": 0}, "what": "one periodic stack of amorphous Ba₀.₇Al₀.₃O₁.₁₅ and GaN(0001), with two interfaces", "formula": "Al14Ba33Ga120H18N120O63", "method": "Quenched from the melt with the learned potential PET-MAD, and partly relaxed in r²SCAN with the channel's inner planes held. The barriers use this stack's line-up, HSE06 edges for the channel, and dielectric-dependent PBE0 edges for the vibrating glass. The channel is two mirrored halves, whose backs are capped with hydrogen and face each other across a gap.", "check_against_measurements": {"summary": "Barriers for holes were compared with 18 photoemission values from three groups, mostly of simple oxides on GaN. A change of insulator within one group's values was 0.63 eV off, against 1.03 eV for predicting no change, but among the metal oxides alone it was hardly better than predicting no change. Barriers for electrons failed the same check (1.6 eV off, no better than no change), and oxynitrides, the interface's own dipole and the other properties are unchecked.", "properties": {"barrier for holes": {"bar": "missed, with an error in a change of 0.63 eV, where 0.5 was allowed and predicting no change gives 1.03", "least_change_taken_as_resolved": "0.65 eV"}}, "failed": {"barrier for electrons": "an error in a change of 1.63 eV, against a bar of 0.50 and 1.60 for predicting no change"}}, "known_limit": "Against 12 measured cases on GaN and SiC, ten of this method's conduction edges were within about 0.8 eV, as often high as low. MgO's was about 3 eV too low, and that of an oxide of Al and Ti 1.5 eV too high. So a change in the barrier for electrons between insulators was no better than predicting none.", "caveats": ["By our own rule, a cell is partly crystallised if its cations' strongest Bragg peak is over half a perfect crystal's. Glassy ones have 0.15 to 0.4 of it, and some lie between.", "The hybrid's gaps of these glasses can miss those of real films by about 2 eV either way. Silica's is 9.9 eV against a measured 8.9 (Afanas'ev and Stesmans, 2000), and MgO's barriers on GaN are 2.3 eV for holes and 0.1 for electrons, against a measured 1.2 and 2.8 (Supardan and colleagues, 2019)."], "quench_ps": 13.8, "partly_crystallised": false, "strongest_bragg_peak_of_the_cations": 0.231, "barriers_ev": {"electrons": 1.374, "holes": 0.197}, "r2scan_gap_at_one_k_point_ev": 1.731, "largest_force_left_ev_angstrom": 0.081, "structure_from_learned_potential": {"lattice_angstrom": [[9.567, 5.524, 0.0], [-9.567, 5.524, 0.0], [0.0, 0.0, 52.302]], "sites_fractional": [["Ga", 0.984, 0.4787, 0.5351], ["Ga", 0.1669, 0.8363, 0.5381], ["Ga", 0.9988, 0.0048, 0.5362], ["Ga", 0.1761, 0.3377, 0.5346], ["Ga", 0.3288, 0.6643, 0.5366], ["Ga", 0.3333, 0.1667, 0.5344], ["Ga", 0.5058, 0.5085, 0.5377], ["Ga", 0.6702, 0.8424, 0.5405], ["Ga", 0.5, 0.0022, 0.536], ["Ga", 0.6688, 0.335, 0.5277], ["Ga", 0.8398, 0.6654, 0.5386], ["Ga", 0.8443, 0.1892, 0.536], ["N", 0.1558, 0.6605, 0.5263], ["N", 0.3327, 0.9996, 0.5235], ["N", 0.1697, 0.1685, 0.523], ["N", 0.3404, 0.505, 0.5234], ["N", 0.4984, 0.8334, 0.5256], ["N", 0.501, 0.3371, 0.5245], ["N", 0.6747, 0.6747, 0.5263], ["N", 0.8321, 0.0105, 0.5255], ["N", 0.6678, 0.1666, 0.5231], ["N", 0.8337, 0.5015, 0.5219], ["N", 0.001, 0.8365, 0.5253], ["N", 0.0142, 0.3355, 0.5212], ["Ga", 0.1655, 0.6663, 0.4877], ["Ga", 0.3327, 0.999, 0.4865], ["Ga", 0.166, 0.1666, 0.4862], ["Ga", 0.3341, 0.5008, 0.4865], ["Ga", 0.5005, 0.8327, 0.4877], ["Ga", 0.4978, 0.3343, 0.4859], ["Ga", 0.6684, 0.6687, 0.4882], ["Ga", 0.8325, 0.0007, 0.4877], ["Ga", 0.6668, 0.1639, 0.4855], ["Ga", 0.8358, 0.5032, 0.4851], ["Ga", 0.0004, 0.8337, 0.4876], ["Ga", 0.0018, 0.3332, 0.4852], ["N", 0.0, 0.5, 0.4746], ["N", 0.1667, 0.8333, 0.4746], ["N", 0.0, 0.0, 0.4746], ["N", 0.1667, 0.3333, 0.4746], ["N", 0.3333, 0.6667, 0.4746], ["N", 0.3333, 0.1667, 0.4746], ["N", 0.5, 0.5, 0.4746], ["N", 0.6667, 0.8333, 0.4746], ["N", 0.5, 0.0, 0.4746], ["N", 0.6667, 0.3333, 0.4746], ["N", 0.8333, 0.6667, 0.4746], ["N", 0.8333, 0.1667, 0.4746], ["Ga", 0.0, 0.5, 0.4371], ["Ga", 0.1667, 0.8333, 0.4371], ["Ga", 0.0, 0.0, 0.4371], ["Ga", 0.1667, 0.3333, 0.4371], ["Ga", 0.3333, 0.6667, 0.4371], ["Ga", 0.3333, 0.1667, 0.4371], ["Ga", 0.5, 0.5, 0.4371], ["Ga", 0.6667, 0.8333, 0.4371], ["Ga", 0.5, 0.0, 0.4371], ["Ga", 0.6667, 0.3333, 0.4371], ["Ga", 0.8333, 0.6667, 0.4371], ["Ga", 0.8333, 0.1667, 0.4371], ["N", 0.1667, 0.6667, 0.4249], ["N", 0.3333, 1.0, 0.4249], ["N", 0.1667, 0.1667, 0.4249], ["N", 0.3333, 0.5, 0.4249], ["N", 0.5, 0.8333, 0.4249], ["N", 0.5, 0.3333, 0.4249], ["N", 0.6667, 0.6667, 0.4249], ["N", 0.8333, 1.0, 0.4249], ["N", 0.6667, 0.1667, 0.4249], ["N", 0.8333, 0.5, 0.4249], ["N", 0.0, 0.8333, 0.4249], ["N", 1.0, 0.3333, 0.4249], ["Ga", 0.1667, 0.6667, 0.3875], ["Ga", 0.3333, 1.0, 0.3875], ["Ga", 0.1667, 0.1667, 0.3875], ["Ga", 0.3333, 0.5, 0.3875], ["Ga", 0.5, 0.8333, 0.3875], ["Ga", 0.5, 0.3333, 0.3875], ["Ga", 0.6667, 0.6667, 0.3875], ["Ga", 0.8333, 1.0, 0.3875], ["Ga", 0.6667, 0.1667, 0.3875], ["Ga", 0.8333, 0.5, 0.3875], ["Ga", 0.0, 0.8333, 0.3875], ["Ga", 1.0, 0.3333, 0.3875], ["N", 0.0, 0.5, 0.3752], ["N", 0.1667, 0.8333, 0.3752], ["N", 0.0, 0.0, 0.3752], ["N", 0.1667, 0.3333, 0.3752], ["N", 0.3333, 0.6667, 0.3752], ["N", 0.3333, 0.1667, 0.3752], ["N", 0.5, 0.5, 0.3752], ["N", 0.6667, 0.8333, 0.3752], ["N", 0.5, 0.0, 0.3752], ["N", 0.6667, 0.3333, 0.3752], ["N", 0.8333, 0.6667, 0.3752], ["N", 0.8333, 0.1667, 0.3752], ["Ga", 0.0, 0.5, 0.3378], ["Ga", 0.1667, 0.8333, 0.3378], ["Ga", 0.0, 0.0, 0.3378], ["Ga", 0.1667, 0.3333, 0.3378], ["Ga", 0.3333, 0.6667, 0.3378], ["Ga", 0.3333, 0.1667, 0.3378], ["Ga", 0.5, 0.5, 0.3378], ["Ga", 0.6667, 0.8333, 0.3378], ["Ga", 0.5, 0.0, 0.3378], ["Ga", 0.6667, 0.3333, 0.3378], ["Ga", 0.8333, 0.6667, 0.3378], ["Ga", 0.8333, 0.1667, 0.3378], ["N", 0.1667, 0.6667, 0.3256], ["N", 0.3333, 1.0, 0.3256], ["N", 0.1667, 0.1667, 0.3256], ["N", 0.3333, 0.5, 0.3256], ["N", 0.5, 0.8333, 0.3256], ["N", 0.5, 0.3333, 0.3256], ["N", 0.6667, 0.6667, 0.3256], ["N", 0.8333, 1.0, 0.3256], ["N", 0.6667, 0.1667, 0.3256], ["N", 0.8333, 0.5, 0.3256], ["N", 0.0, 0.8333, 0.3256], ["N", 1.0, 0.3333, 0.3256], ["H", 0.3333, 1.0, 0.3061], ["H", 0.1667, 0.1667, 0.3061], ["H", 0.3333, 0.5, 0.3061], ["H", 0.5, 0.8333, 0.3061], ["H", 0.6667, 0.6667, 0.3061], ["H", 0.6667, 0.1667, 0.3061], ["H", 0.8333, 0.5, 0.3061], ["H", 0.0, 0.8333, 0.3061], ["H", 1.0, 0.3333, 0.3061], ["Ga", 0.0004, 0.5026, 0.9988], ["Ga", 0.1683, 0.8377, 0.0003], ["Ga", 0.9967, 0.0198, 0.0019], ["Ga", 0.1434, 0.3087, 0.999], ["Ga", 0.3294, 0.6658, 0.999], ["Ga", 0.3307, 0.166, 0.9988], ["Ga", 0.4954, 0.498, 0.9985], ["Ga", 0.6604, 0.8276, 0.999], ["Ga", 0.5207, 0.0122, 0.0005], ["Ga", 0.6669, 0.3403, 0.0078], ["Ga", 0.8328, 0.6769, 0.9957], ["Ga", 0.8185, 0.1531, 0.9995], ["N", 0.1633, 0.6671, 0.0126], ["N", 0.343, 0.0035, 0.0106], ["N", 0.171, 0.1668, 0.0147], ["N", 0.3208, 0.49, 0.0095], ["N", 0.4975, 0.8334, 0.0117], ["N", 0.4963, 0.3336, 0.0124], ["N", 0.6636, 0.6637, 0.0119], ["N", 0.8204, 0.9932, 0.0133], ["N", 0.6704, 0.1779, 0.0158], ["N", 0.8357, 0.5103, 0.0104], ["N", 0.9983, 0.8437, 0.0102], ["N", 0.9878, 0.3301, 0.0111], ["Ga", 0.167, 0.6669, 0.0495], ["Ga", 0.3351, 0.0009, 0.0488], ["Ga", 0.1676, 0.1671, 0.0507], ["Ga", 0.3312, 0.4982, 0.0483], ["Ga", 0.4998, 0.8329, 0.0492], ["Ga", 0.4968, 0.3332, 0.0502], ["Ga", 0.6669, 0.6665, 0.0488], ["Ga", 0.8311, 0.9986, 0.0502], ["Ga", 0.6672, 0.1663, 0.0519], ["Ga", 0.8367, 0.5044, 0.0496], ["Ga", 0.9993, 0.8346, 0.0486], ["Ga", 0.9984, 0.333, 0.049], ["N", 0.0, 0.5, 0.0619], ["N", 0.1667, 0.8333, 0.0619], ["N", 0.0, 0.0, 0.0619], ["N", 0.1667, 0.3333, 0.0619], ["N", 0.3333, 0.6667, 0.0619], ["N", 0.3333, 0.1667, 0.0619], ["N", 0.5, 0.5, 0.0619], ["N", 0.6667, 0.8333, 0.0619], ["N", 0.5, 0.0, 0.0619], ["N", 0.6667, 0.3333, 0.0619], ["N", 0.8333, 0.6667, 0.0619], ["N", 0.8333, 0.1667, 0.0619], ["Ga", 0.0, 0.5, 0.0993], ["Ga", 0.1667, 0.8333, 0.0993], ["Ga", 0.0, 0.0, 0.0993], ["Ga", 0.1667, 0.3333, 0.0993], ["Ga", 0.3333, 0.6667, 0.0993], ["Ga", 0.3333, 0.1667, 0.0993], ["Ga", 0.5, 0.5, 0.0993], ["Ga", 0.6667, 0.8333, 0.0993], ["Ga", 0.5, 0.0, 0.0993], ["Ga", 0.6667, 0.3333, 0.0993], ["Ga", 0.8333, 0.6667, 0.0993], ["Ga", 0.8333, 0.1667, 0.0993], ["N", 0.1667, 0.6667, 0.1116], ["N", 0.3333, 1.0, 0.1116], ["N", 0.1667, 0.1667, 0.1116], ["N", 0.3333, 0.5, 0.1116], ["N", 0.5, 0.8333, 0.1116], ["N", 0.5, 0.3333, 0.1116], ["N", 0.6667, 0.6667, 0.1116], ["N", 0.8333, 1.0, 0.1116], ["N", 0.6667, 0.1667, 0.1116], ["N", 0.8333, 0.5, 0.1116], ["N", 0.0, 0.8333, 0.1116], ["N", 1.0, 0.3333, 0.1116], ["Ga", 0.1667, 0.6667, 0.149], ["Ga", 0.3333, 1.0, 0.149], ["Ga", 0.1667, 0.1667, 0.149], ["Ga", 0.3333, 0.5, 0.149], ["Ga", 0.5, 0.8333, 0.149], ["Ga", 0.5, 0.3333, 0.149], ["Ga", 0.6667, 0.6667, 0.149], ["Ga", 0.8333, 1.0, 0.149], ["Ga", 0.6667, 0.1667, 0.149], ["Ga", 0.8333, 0.5, 0.149], ["Ga", 0.0, 0.8333, 0.149], ["Ga", 1.0, 0.3333, 0.149], ["N", 0.0, 0.5, 0.1612], ["N", 0.1667, 0.8333, 0.1612], ["N", 0.0, 0.0, 0.1612], ["N", 0.1667, 0.3333, 0.1612], ["N", 0.3333, 0.6667, 0.1612], ["N", 0.3333, 0.1667, 0.1612], ["N", 0.5, 0.5, 0.1612], ["N", 0.6667, 0.8333, 0.1612], ["N", 0.5, 0.0, 0.1612], ["N", 0.6667, 0.3333, 0.1612], ["N", 0.8333, 0.6667, 0.1612], ["N", 0.8333, 0.1667, 0.1612], ["Ga", 0.0, 0.5, 0.1986], ["Ga", 0.1667, 0.8333, 0.1986], ["Ga", 0.0, 0.0, 0.1986], ["Ga", 0.1667, 0.3333, 0.1986], ["Ga", 0.3333, 0.6667, 0.1986], ["Ga", 0.3333, 0.1667, 0.1986], ["Ga", 0.5, 0.5, 0.1986], ["Ga", 0.6667, 0.8333, 0.1986], ["Ga", 0.5, 0.0, 0.1986], ["Ga", 0.6667, 0.3333, 0.1986], ["Ga", 0.8333, 0.6667, 0.1986], ["Ga", 0.8333, 0.1667, 0.1986], ["N", 0.1667, 0.6667, 0.2109], ["N", 0.3333, 1.0, 0.2109], ["N", 0.1667, 0.1667, 0.2109], ["N", 0.3333, 0.5, 0.2109], ["N", 0.5, 0.8333, 0.2109], ["N", 0.5, 0.3333, 0.2109], ["N", 0.6667, 0.6667, 0.2109], ["N", 0.8333, 1.0, 0.2109], ["N", 0.6667, 0.1667, 0.2109], ["N", 0.8333, 0.5, 0.2109], ["N", 0.0, 0.8333, 0.2109], ["N", 1.0, 0.3333, 0.2109], ["H", 0.3333, 1.0, 0.2304], ["H", 0.1667, 0.1667, 0.2304], ["H", 0.3333, 0.5, 0.2304], ["H", 0.5, 0.8333, 0.2304], ["H", 0.6667, 0.6667, 0.2304], ["H", 0.6667, 0.1667, 0.2304], ["H", 0.8333, 0.5, 0.2304], ["H", 0.0, 0.8333, 0.2304], ["H", 1.0, 0.3333, 0.2304], ["O", 0.6496, 0.4561, 0.7458], ["Ba", 0.6701, 0.2978, 0.5928], ["Ba", 0.8102, 0.7265, 0.738], ["Ba", 0.4559, 0.315, 0.9292], ["Al", 0.3444, 0.023, 0.5837], ["Al", 0.054, 0.9856, 0.8023], ["O", 0.6174, 0.652, 0.9176], ["Al", 0.752, 0.817, 0.7927], ["O", 0.3182, 0.6833, 0.9645], ["O", 0.5161, 0.9603, 0.839], ["O", 0.9954, 0.9681, 0.709], ["Ba", 0.2236, 0.9622, 0.7061], ["Ba", 0.512, 0.8846, 0.9359], ["O", 0.709, 0.6369, 0.8693], ["O", 0.7829, 0.3236, 0.8453], ["O", 0.1981, 0.3386, 0.5708], ["O", 0.0329, 0.9945, 0.8353], ["O", 0.3635, 0.0304, 0.9167], ["O", 0.3838, 0.0535, 0.6159], ["O", 0.009, 0.1559, 0.9752], ["Ba", 0.2318, 0.295, 0.8374], ["O", 0.5259, 0.5049, 0.9642], ["O", 0.2923, 0.7587, 0.7092], ["O", 0.4381, 0.4757, 0.8113], ["Ba", 0.4549, 0.484, 0.7646], ["O", 0.6116, 0.7602, 0.7704], ["O", 0.7726, 0.2284, 0.6274], ["O", 0.821, 0.6897, 0.9602], ["O", 0.2006, 0.1476, 0.7931], ["O", 0.205, 0.8602, 0.5733], ["Al", 0.7888, 0.2558, 0.7064], ["O", 0.862, 0.6224, 0.5713], ["O", 0.1533, 0.1662, 0.615], ["Al", 0.6538, 0.665, 0.9508], ["O", 0.1883, 0.7079, 0.9212], ["O", 0.8811, 0.3366, 0.5615], ["Al", 0.9524, 0.669, 0.7926], ["O", 0.9113, 0.9621, 0.7822], ["O", 0.6617, 0.4499, 0.6274], ["O", 0.0159, 0.042, 0.5701], ["Ba", 0.0702, 0.609, 0.5936], ["O", 0.6326, 0.9937, 0.89], ["O", 0.0886, 0.4136, 0.8411], ["Ba", 0.3933, 0.1045, 0.7799], ["Ba", 0.8737, 0.0781, 0.607], ["Ba", 0.814, 0.9012, 0.8643], ["Ba", 0.3987, 0.3266, 0.6341], ["O", 0.0067, 0.5683, 0.872], ["O", 0.6524, 0.8101, 0.9641], ["Ba", 0.4734, 0.8332, 0.6033], ["O", 0.6756, 0.8628, 0.5751], ["Ba", 0.0743, 0.2091, 0.6863], ["O", 0.1109, 0.6855, 0.6381], ["Ba", 0.8664, 0.6079, 0.907], ["O", 0.3056, 0.6298, 0.5713], ["O", 0.8704, 0.8864, 0.6338], ["Al", 0.2407, 0.869, 0.9041], ["Ba", 0.1222, 0.9406, 0.6382], ["O", 0.2156, 0.3744, 0.7243], ["Ba", 0.8402, 0.2705, 0.9412], ["O", 0.7974, 0.6829, 0.7943], ["Ba", 0.0958, 0.9823, 0.9427], ["Ba", 0.7185, 0.6754, 0.603], ["O", 0.3537, 0.5333, 0.6174], ["Ba", 0.5405, 0.8505, 0.727], ["Al", 0.5527, 0.6012, 0.8853], ["Ba", 0.8579, 0.4575, 0.6555], ["Al", 0.9591, 0.4634, 0.8443], ["Ba", 0.7413, 0.1394, 0.8137], ["O", 0.3238, 0.8329, 0.8781], ["O", 0.6745, 0.3003, 0.69], ["Al", 0.1723, 0.1742, 0.5824], ["O", 0.701, 0.8575, 0.8213], ["O", 0.4997, 0.0409, 0.5701], ["Al", 0.3376, 0.5002, 0.5848], ["O", 0.2951, 0.1605, 0.6728], ["O", 0.9602, 0.3652, 0.6922], ["Ba", 0.4439, 0.7058, 0.8182], ["O", 0.0157, 0.5102, 0.963], ["O", 0.8136, 0.3088, 0.7389], ["O", 0.9233, 0.5641, 0.7652], ["O", 0.3032, 0.1715, 0.9652], ["Ba", 0.5593, 0.095, 0.6576], ["O", 0.091, 0.8477, 0.7942], ["O", 0.6642, 0.0787, 0.9723], ["Ba", 0.2202, 0.5536, 0.8862], ["Ba", 0.2931, 0.6534, 0.6644], ["Ba", 0.586, 0.19, 0.8798], ["Al", 0.4974, 0.8811, 0.8693], ["Ba", 0.1173, 0.8152, 0.8482], ["O", 0.7024, 0.3395, 0.9175], ["Ba", 0.4921, 0.359, 0.7066], ["O", 0.0835, 0.8666, 0.8964], ["O", 0.7303, 0.0763, 0.6998], ["O", 0.3176, 0.1586, 0.5707], ["Ba", 0.7384, 0.8679, 0.6743], ["Ba", 0.6711, 0.4891, 0.8285], ["O", 0.5215, 0.851, 0.6509], ["Al", 0.1629, 0.6737, 0.9539], ["O", 0.4059, 0.4321, 0.883], ["O", 0.4894, 0.5051, 0.5725], ["O", 0.6103, 0.682, 0.7094], ["O", 0.6629, 0.2876, 0.7862], ["Al", 0.7576, 0.3977, 0.76], ["O", 0.4954, 0.7169, 0.8704], ["O", 0.9626, 0.5845, 0.8203], ["Ba", 0.0941, 0.5168, 0.7305], ["O", 0.1505, 0.8158, 0.9657], ["O", 0.3306, 0.1457, 0.7386], ["Ba", 0.0914, 0.1469, 0.7493]]}, "structure_after_r2scan": {"lattice_angstrom": [[9.567, 5.524, 0.0], [-9.567, 5.524, 0.0], [0.0, 0.0, 52.302]], "sites_fractional": [["Ga", 0.9844, 0.4775, 0.535], ["Ga", 0.1661, 0.8335, 0.5382], ["Ga", 0.9982, 0.0021, 0.5364], ["Ga", 0.1752, 0.3344, 0.535], ["Ga", 0.3281, 0.6607, 0.5371], ["Ga", 0.333, 0.1643, 0.5349], ["Ga", 0.5051, 0.5058, 0.5376], ["Ga", 0.6694, 0.8387, 0.5409], ["Ga", 0.4995, 0.9991, 0.5359], ["Ga", 0.6703, 0.3338, 0.5294], ["Ga", 0.8388, 0.6638, 0.539], ["Ga", 0.8433, 0.1865, 0.5363], ["N", 0.1566, 0.6588, 0.5263], ["N", 0.3321, 0.9976, 0.5235], ["N", 0.1696, 0.1663, 0.5232], ["N", 0.3388, 0.5018, 0.5235], ["N", 0.4976, 0.83, 0.5256], ["N", 0.5013, 0.3344, 0.5247], ["N", 0.6739, 0.6722, 0.5261], ["N", 0.8317, 0.0081, 0.5257], ["N", 0.6672, 0.1647, 0.5232], ["N", 0.8339, 0.5002, 0.5221], ["N", 0.0007, 0.8345, 0.5253], ["N", 0.0134, 0.333, 0.5215], ["Ga", 0.1656, 0.666, 0.4879], ["Ga", 0.3326, 0.999, 0.4867], ["Ga", 0.1662, 0.1665, 0.4865], ["Ga", 0.3339, 0.5004, 0.4868], ["Ga", 0.5003, 0.8321, 0.4879], ["Ga", 0.4984, 0.3341, 0.4864], ["Ga", 0.6685, 0.6685, 0.4884], ["Ga", 0.8323, 0.0005, 0.4879], ["Ga", 0.6667, 0.1644, 0.4858], ["Ga", 0.8352, 0.5027, 0.4855], ["Ga", 0.0002, 0.8333, 0.4878], ["Ga", 0.0019, 0.3331, 0.4854], ["N", 0.0, 0.5, 0.4746], ["N", 0.1667, 0.8333, 0.4746], ["N", 0.0, 0.0, 0.4746], ["N", 0.1667, 0.3333, 0.4746], ["N", 0.3333, 0.6667, 0.4746], ["N", 0.3333, 0.1667, 0.4746], ["N", 0.5, 0.5, 0.4746], ["N", 0.6667, 0.8333, 0.4746], ["N", 0.5, 0.0, 0.4746], ["N", 0.6667, 0.3333, 0.4746], ["N", 0.8333, 0.6667, 0.4746], ["N", 0.8333, 0.1667, 0.4746], ["Ga", 0.0, 0.5, 0.4371], ["Ga", 0.1667, 0.8333, 0.4371], ["Ga", 0.0, 0.0, 0.4371], ["Ga", 0.1667, 0.3333, 0.4371], ["Ga", 0.3333, 0.6667, 0.4371], ["Ga", 0.3333, 0.1667, 0.4371], ["Ga", 0.5, 0.5, 0.4371], ["Ga", 0.6667, 0.8333, 0.4371], ["Ga", 0.5, 0.0, 0.4371], ["Ga", 0.6667, 0.3333, 0.4371], ["Ga", 0.8333, 0.6667, 0.4371], ["Ga", 0.8333, 0.1667, 0.4371], ["N", 0.1667, 0.6667, 0.4249], ["N", 0.3333, 1.0, 0.4249], ["N", 0.1667, 0.1667, 0.4249], ["N", 0.3333, 0.5, 0.4249], ["N", 0.5, 0.8333, 0.4249], ["N", 0.5, 0.3333, 0.4249], ["N", 0.6667, 0.6667, 0.4249], ["N", 0.8333, 1.0, 0.4249], ["N", 0.6667, 0.1667, 0.4249], ["N", 0.8333, 0.5, 0.4249], ["N", 0.0, 0.8333, 0.4249], ["N", 1.0, 0.3333, 0.4249], ["Ga", 0.1667, 0.6667, 0.3875], ["Ga", 0.3333, 1.0, 0.3875], ["Ga", 0.1667, 0.1667, 0.3875], ["Ga", 0.3333, 0.5, 0.3875], ["Ga", 0.5, 0.8333, 0.3875], ["Ga", 0.5, 0.3333, 0.3875], ["Ga", 0.6667, 0.6667, 0.3875], ["Ga", 0.8333, 1.0, 0.3875], ["Ga", 0.6667, 0.1667, 0.3875], ["Ga", 0.8333, 0.5, 0.3875], ["Ga", 0.0, 0.8333, 0.3875], ["Ga", 1.0, 0.3333, 0.3875], ["N", 0.0, 0.5, 0.3752], ["N", 0.1667, 0.8333, 0.3752], ["N", 0.0, 0.0, 0.3752], ["N", 0.1667, 0.3333, 0.3752], ["N", 0.3333, 0.6667, 0.3752], ["N", 0.3333, 0.1667, 0.3752], ["N", 0.5, 0.5, 0.3752], ["N", 0.6667, 0.8333, 0.3752], ["N", 0.5, 0.0, 0.3752], ["N", 0.6667, 0.3333, 0.3752], ["N", 0.8333, 0.6667, 0.3752], ["N", 0.8333, 0.1667, 0.3752], ["Ga", 0.0, 0.5, 0.3378], ["Ga", 0.1667, 0.8333, 0.3378], ["Ga", 0.0, 0.0, 0.3378], ["Ga", 0.1667, 0.3333, 0.3378], ["Ga", 0.3333, 0.6667, 0.3378], ["Ga", 0.3333, 0.1667, 0.3378], ["Ga", 0.5, 0.5, 0.3378], ["Ga", 0.6667, 0.8333, 0.3378], ["Ga", 0.5, 0.0, 0.3378], ["Ga", 0.6667, 0.3333, 0.3378], ["Ga", 0.8333, 0.6667, 0.3378], ["Ga", 0.8333, 0.1667, 0.3378], ["N", 0.1667, 0.6667, 0.3256], ["N", 0.3333, 1.0, 0.3256], ["N", 0.1667, 0.1667, 0.3256], ["N", 0.3333, 0.5, 0.3256], ["N", 0.5, 0.8333, 0.3256], ["N", 0.5, 0.3333, 0.3256], ["N", 0.6667, 0.6667, 0.3256], ["N", 0.8333, 1.0, 0.3256], ["N", 0.6667, 0.1667, 0.3256], ["N", 0.8333, 0.5, 0.3256], ["N", 0.0, 0.8333, 0.3256], ["N", 1.0, 0.3333, 0.3256], ["H", 0.3333, 1.0, 0.3061], ["H", 0.1667, 0.1667, 0.3061], ["H", 0.3333, 0.5, 0.3061], ["H", 0.5, 0.8333, 0.3061], ["H", 0.6667, 0.6667, 0.3061], ["H", 0.6667, 0.1667, 0.3061], ["H", 0.8333, 0.5, 0.3061], ["H", 0.0, 0.8333, 0.3061], ["H", 1.0, 0.3333, 0.3061], ["Ga", 0.0018, 0.4991, 0.9994], ["Ga", 0.1689, 0.8342, 0.0006], ["Ga", 0.0003, 0.0199, 0.0009], ["Ga", 0.1463, 0.3082, 0.9988], ["Ga", 0.3317, 0.6645, 0.9991], ["Ga", 0.3323, 0.1644, 0.999], ["Ga", 0.4979, 0.4971, 0.9984], ["Ga", 0.6635, 0.8262, 0.9984], ["Ga", 0.5205, 0.0102, 0.0007], ["Ga", 0.6678, 0.3397, 0.0076], ["Ga", 0.8353, 0.6748, 0.9964], ["Ga", 0.8163, 0.1516, 0.0004], ["N", 0.1651, 0.6645, 0.013], ["N", 0.343, 0.0006, 0.011], ["N", 0.1728, 0.166, 0.0147], ["N", 0.3233, 0.4893, 0.0096], ["N", 0.5008, 0.8326, 0.0116], ["N", 0.4974, 0.3326, 0.0126], ["N", 0.6656, 0.6629, 0.012], ["N", 0.8239, 0.9927, 0.0129], ["N", 0.6688, 0.1763, 0.0161], ["N", 0.8378, 0.5083, 0.0109], ["N", 0.0008, 0.8435, 0.0103], ["N", 0.9887, 0.3259, 0.0113], ["Ga", 0.1672, 0.6666, 0.0496], ["Ga", 0.3351, 0.0005, 0.0488], ["Ga", 0.1676, 0.1669, 0.0506], ["Ga", 0.3314, 0.4978, 0.0481], ["Ga", 0.5003, 0.8327, 0.049], ["Ga", 0.497, 0.3332, 0.0501], ["Ga", 0.6669, 0.6665, 0.0488], ["Ga", 0.8316, 0.9981, 0.0498], ["Ga", 0.6669, 0.1664, 0.052], ["Ga", 0.8368, 0.5042, 0.0496], ["Ga", 0.9996, 0.8351, 0.0484], ["Ga", 0.9987, 0.3323, 0.049], ["N", 0.0, 0.5, 0.0619], ["N", 0.1667, 0.8333, 0.0619], ["N", 0.0, 0.0, 0.0619], ["N", 0.1667, 0.3333, 0.0619], ["N", 0.3333, 0.6667, 0.0619], ["N", 0.3333, 0.1667, 0.0619], ["N", 0.5, 0.5, 0.0619], ["N", 0.6667, 0.8333, 0.0619], ["N", 0.5, 0.0, 0.0619], ["N", 0.6667, 0.3333, 0.0619], ["N", 0.8333, 0.6667, 0.0619], ["N", 0.8333, 0.1667, 0.0619], ["Ga", 0.0, 0.5, 0.0993], ["Ga", 0.1667, 0.8333, 0.0993], ["Ga", 0.0, 0.0, 0.0993], ["Ga", 0.1667, 0.3333, 0.0993], ["Ga", 0.3333, 0.6667, 0.0993], ["Ga", 0.3333, 0.1667, 0.0993], ["Ga", 0.5, 0.5, 0.0993], ["Ga", 0.6667, 0.8333, 0.0993], ["Ga", 0.5, 0.0, 0.0993], ["Ga", 0.6667, 0.3333, 0.0993], ["Ga", 0.8333, 0.6667, 0.0993], ["Ga", 0.8333, 0.1667, 0.0993], ["N", 0.1667, 0.6667, 0.1116], ["N", 0.3333, 1.0, 0.1116], ["N", 0.1667, 0.1667, 0.1116], ["N", 0.3333, 0.5, 0.1116], ["N", 0.5, 0.8333, 0.1116], ["N", 0.5, 0.3333, 0.1116], ["N", 0.6667, 0.6667, 0.1116], ["N", 0.8333, 1.0, 0.1116], ["N", 0.6667, 0.1667, 0.1116], ["N", 0.8333, 0.5, 0.1116], ["N", 0.0, 0.8333, 0.1116], ["N", 1.0, 0.3333, 0.1116], ["Ga", 0.1667, 0.6667, 0.149], ["Ga", 0.3333, 1.0, 0.149], ["Ga", 0.1667, 0.1667, 0.149], ["Ga", 0.3333, 0.5, 0.149], ["Ga", 0.5, 0.8333, 0.149], ["Ga", 0.5, 0.3333, 0.149], ["Ga", 0.6667, 0.6667, 0.149], ["Ga", 0.8333, 1.0, 0.149], ["Ga", 0.6667, 0.1667, 0.149], ["Ga", 0.8333, 0.5, 0.149], ["Ga", 0.0, 0.8333, 0.149], ["Ga", 1.0, 0.3333, 0.149], ["N", 0.0, 0.5, 0.1612], ["N", 0.1667, 0.8333, 0.1612], ["N", 0.0, 0.0, 0.1612], ["N", 0.1667, 0.3333, 0.1612], ["N", 0.3333, 0.6667, 0.1612], ["N", 0.3333, 0.1667, 0.1612], ["N", 0.5, 0.5, 0.1612], ["N", 0.6667, 0.8333, 0.1612], ["N", 0.5, 0.0, 0.1612], ["N", 0.6667, 0.3333, 0.1612], ["N", 0.8333, 0.6667, 0.1612], ["N", 0.8333, 0.1667, 0.1612], ["Ga", 0.0, 0.5, 0.1986], ["Ga", 0.1667, 0.8333, 0.1986], ["Ga", 0.0, 0.0, 0.1986], ["Ga", 0.1667, 0.3333, 0.1986], ["Ga", 0.3333, 0.6667, 0.1986], ["Ga", 0.3333, 0.1667, 0.1986], ["Ga", 0.5, 0.5, 0.1986], ["Ga", 0.6667, 0.8333, 0.1986], ["Ga", 0.5, 0.0, 0.1986], ["Ga", 0.6667, 0.3333, 0.1986], ["Ga", 0.8333, 0.6667, 0.1986], ["Ga", 0.8333, 0.1667, 0.1986], ["N", 0.1667, 0.6667, 0.2109], ["N", 0.3333, 1.0, 0.2109], ["N", 0.1667, 0.1667, 0.2109], ["N", 0.3333, 0.5, 0.2109], ["N", 0.5, 0.8333, 0.2109], ["N", 0.5, 0.3333, 0.2109], ["N", 0.6667, 0.6667, 0.2109], ["N", 0.8333, 1.0, 0.2109], ["N", 0.6667, 0.1667, 0.2109], ["N", 0.8333, 0.5, 0.2109], ["N", 0.0, 0.8333, 0.2109], ["N", 1.0, 0.3333, 0.2109], ["H", 0.3333, 1.0, 0.2304], ["H", 0.1667, 0.1667, 0.2304], ["H", 0.3333, 0.5, 0.2304], ["H", 0.5, 0.8333, 0.2304], ["H", 0.6667, 0.6667, 0.2304], ["H", 0.6667, 0.1667, 0.2304], ["H", 0.8333, 0.5, 0.2304], ["H", 0.0, 0.8333, 0.2304], ["H", 1.0, 0.3333, 0.2304], ["O", 0.6408, 0.4155, 0.7481], ["Ba", 0.6676, 0.2778, 0.5945], ["Ba", 0.8057, 0.6889, 0.7386], ["Ba", 0.4761, 0.3054, 0.9299], ["Al", 0.342, 0.0145, 0.5837], ["Al", 0.0672, 0.9562, 0.8026], ["O", 0.6378, 0.6361, 0.9175], ["Al", 0.7623, 0.7872, 0.7942], ["O", 0.3215, 0.679, 0.9647], ["O", 0.5216, 0.9327, 0.8402], ["O", 0.9882, 0.9264, 0.7093], ["Ba", 0.2142, 0.9164, 0.7055], ["Ba", 0.5169, 0.8875, 0.9364], ["O", 0.7087, 0.5925, 0.8694], ["O", 0.814, 0.2923, 0.8454], ["O", 0.1961, 0.3309, 0.5712], ["O", 0.0526, 0.9623, 0.8358], ["O", 0.3579, 0.0068, 0.9189], ["O", 0.3808, 0.0402, 0.6159], ["O", 0.0216, 0.1574, 0.9742], ["Ba", 0.2433, 0.2623, 0.8388], ["O", 0.531, 0.4994, 0.9644], ["O", 0.28, 0.7132, 0.7093], ["O", 0.4508, 0.4381, 0.8136], ["Ba", 0.4518, 0.4471, 0.7668], ["O", 0.6174, 0.7256, 0.7726], ["O", 0.758, 0.1975, 0.6285], ["O", 0.827, 0.6827, 0.9613], ["O", 0.2128, 0.1192, 0.7934], ["O", 0.2012, 0.8528, 0.5734], ["Al", 0.7781, 0.2161, 0.7071], ["O", 0.858, 0.6212, 0.5717], ["O", 0.1517, 0.1548, 0.6156], ["Al", 0.6624, 0.6579, 0.9507], ["O", 0.1764, 0.688, 0.9215], ["O", 0.8766, 0.3348, 0.5614], ["Al", 0.9633, 0.6399, 0.7924], ["O", 0.9208, 0.9342, 0.784], ["O", 0.6613, 0.4325, 0.6283], ["O", 0.0144, 0.0363, 0.5703], ["Ba", 0.0626, 0.5996, 0.5934], ["O", 0.6464, 0.9763, 0.8913], ["O", 0.1297, 0.4126, 0.8422], ["Ba", 0.4018, 0.0724, 0.7789], ["Ba", 0.87, 0.0572, 0.6086], ["Ba", 0.8346, 0.8614, 0.8647], ["Ba", 0.3954, 0.3036, 0.6352], ["O", 0.0211, 0.5458, 0.8718], ["O", 0.6569, 0.8031, 0.9636], ["Ba", 0.47, 0.8234, 0.6039], ["O", 0.674, 0.8548, 0.5754], ["Ba", 0.0718, 0.1698, 0.6864], ["O", 0.1059, 0.6623, 0.6383], ["Ba", 0.8818, 0.5902, 0.9068], ["O", 0.3024, 0.6213, 0.5717], ["O", 0.8674, 0.8684, 0.6349], ["Al", 0.2436, 0.8491, 0.9038], ["Ba", 0.1193, 0.9189, 0.6375], ["O", 0.2141, 0.3319, 0.7244], ["Ba", 0.866, 0.2575, 0.9413], ["O", 0.8102, 0.6556, 0.7959], ["Ba", 0.1163, 0.9767, 0.9412], ["Ba", 0.7067, 0.6561, 0.6045], ["O", 0.3537, 0.5182, 0.6177], ["Ba", 0.5273, 0.8046, 0.7281], ["Al", 0.562, 0.5755, 0.8863], ["Ba", 0.8534, 0.4261, 0.6568], ["Al", 0.9846, 0.4417, 0.8441], ["Ba", 0.746, 0.0994, 0.8137], ["O", 0.3419, 0.8119, 0.8813], ["O", 0.671, 0.2702, 0.6906], ["Al", 0.1698, 0.1666, 0.5831], ["O", 0.7145, 0.8304, 0.8229], ["O", 0.4965, 0.0319, 0.5701], ["Al", 0.3357, 0.4915, 0.5851], ["O", 0.2899, 0.1236, 0.6725], ["O", 0.9491, 0.3182, 0.6923], ["Ba", 0.4575, 0.6685, 0.821], ["O", 0.0196, 0.4999, 0.964], ["O", 0.8074, 0.2731, 0.7393], ["O", 0.9221, 0.5302, 0.7652], ["O", 0.3135, 0.1652, 0.9652], ["Ba", 0.5461, 0.0636, 0.6595], ["O", 0.1036, 0.8185, 0.7935], ["O", 0.6717, 0.0784, 0.9728], ["Ba", 0.2343, 0.5345, 0.8883], ["Ba", 0.2864, 0.6201, 0.6632], ["Ba", 0.6176, 0.1786, 0.8789], ["Al", 0.5131, 0.8592, 0.8706], ["Ba", 0.1469, 0.7903, 0.8464], ["O", 0.7193, 0.3184, 0.9181], ["Ba", 0.4825, 0.3214, 0.708], ["O", 0.0919, 0.8508, 0.8936], ["O", 0.7059, 0.0338, 0.7014], ["O", 0.3152, 0.1511, 0.5711], ["Ba", 0.7294, 0.8361, 0.6754], ["Ba", 0.6869, 0.4509, 0.8273], ["O", 0.5144, 0.822, 0.651], ["Al", 0.1636, 0.664, 0.9542], ["O", 0.4086, 0.4105, 0.8871], ["O", 0.4878, 0.5004, 0.5722], ["O", 0.6053, 0.6456, 0.7104], ["O", 0.6689, 0.2554, 0.7881], ["Al", 0.7562, 0.3626, 0.761], ["O", 0.5112, 0.6954, 0.8718], ["O", 0.9798, 0.5568, 0.8198], ["Ba", 0.0871, 0.4725, 0.7303], ["O", 0.1521, 0.8061, 0.9663], ["O", 0.3258, 0.1019, 0.7379], ["Ba", 0.0949, 0.1057, 0.7492]]}, "definitions": "The barrier for holes is the channel's valence edge less the insulator's, and that for electrons is the insulator's conduction edge less the channel's. By our own rule, the glass's valence edge passes over one filled level for every 20 anions, which in oxides usually puts it 0.2 to 0.7 eV under the highest, and with nitrogen can put it further. Its conduction edge passes over up to as many empty levels that are spread over fewer than ten atoms.", "run_times": ["r²SCAN and HSE06 on the channel's crystal (4 atoms): 11 s on 16 vCPUs (Intel Xeon).", "melt, quench and vibrations of the glass with PET-MAD, 6 runs (99 atoms): 1,815 to 1,906 s each on 4 vCPUs (AMD EPYC).", "r²SCAN relaxation of the glass in the DFT code, 6 runs (99 atoms): 139 to 745 s each on 16 vCPUs (AMD EPYC, Intel Xeon).", "levels of the glass in the DFT code, once with HSE06 and twice with dielectric-dependent PBE0, 6 runs (99 atoms): 243 to 497 s each on 16 vCPUs (AMD EPYC, Intel Xeon).", "melt and quench of the insulator on the channel with PET-MAD, 10 runs (278 atoms): 665 to 1,303 s each on 16 vCPUs (AMD EPYC, Intel Xeon).", "r²SCAN relaxation of the stack in the DFT code, 10 runs (368 atoms): 548 to 1,265 s each on 16 vCPUs (AMD EPYC, Intel Xeon)."]}